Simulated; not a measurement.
{"formula": "K3NpF8", "space_group": "I4/mmm", "property": "magnetic ground state among collinear orders", "method": {"name": "r²SCAN+U (U = 1 eV on Np)", "program": "dft", "known_error": "Our tests don't give its error for the magnetic order of a compound of Np or Pu, and it can choose the wrong order, or give one to a crystal that really has none."}, "notes": ["The moments are spins alone, and a site's is that within a sphere whose radius is about 0.4 of its atom's shortest bond.", "The values with spin–orbit coupling rest on a further run, with no atom moved and the spins started along c. All the others leave it out. A small change in an actinide's spin doesn't show that the coupling matters little.", "The moments on neptunium are the spins alone, without the orbital moment, which opposes the spin and is usually as large or larger. The real moments on neptunium, and their order, may be quite different, or they may vanish."], "caution": "Some of these results are doubtful; see the notes after them.", "values": {"magnetic_order": "ferromagnetic", "kind_of_order_is_decided_in_this_method": false, "net_moment_μB_per_formula_unit": 2.0, "magnetisation_T": 0.11, "site_moments_μB": {"Np": 1.8}, "with_spin_orbit": {"sizes_of_spin_moments_μB": {"Np": 1.68}, "net_spin_moment_μB_per_formula_unit": 1.88}, "without_it_on_the_same_k_points": {"sizes_of_spin_moments_μB": {"Np": 1.8}, "net_spin_moment_μB_per_formula_unit": 2.0}, "list_of_orders": [{"order": "spins opposed in none of the Np–Np pairs at 5.91 Å and all at 7.17 Å", "energy_meV_per_magnetic_atom": -0.1}, {"order": "parallel spins", "energy_meV_per_magnetic_atom": 0}, {"order": "spins opposed in half of the Np–Np pairs at 5.91 Å and half at 7.17 Å", "energy_meV_per_magnetic_atom": 0.0}, {"order": "spins opposed in all of the Np–Np pairs at 5.91 Å and half at 7.17 Å", "energy_meV_per_magnetic_atom": 0.3}]}, "structure": {"cell": {"a": 5.911, "c": 11.651}, "sites": [["K", "2a", 0, 0, 0], ["K", "4d", 0, 0.5, 0.25], ["Np", "2b", 0, 0, 0.5], ["F", "16m", 0.2144, 0.2144, 0.3919]], "relaxed_in": "r²SCAN+U (U = 1 eV on Np)", "starting_structure": "a calculated one, made by putting other elements into a structure from the Materials Project or the Crystallography Open Database and relaxing it with the learned potential PET-OMat"}, "ground_state": {"method": "r²SCAN+U", "program": "dft", "energy_above_hull_meV_per_atom": 0}, "notes_on_the_results": {"notes": ["By their coarse meshes of k-points, the list's energies can be several meV off.", "The lowest orders that were compared lie within 1 meV per magnetic atom of each other, so in this method the crystal would order only below about 10 K, if at all, unless other pairs of spins couple more strongly.", "The magnetic order is undecided, since the lowest states are too close to rank with confidence. One of them has opposed spins and no net moment, and the values are for another.", "This is the lowest state found from five collinear starts. The list's distances and energies, per Np, are from rougher runs with fewer k-points, on the structure relaxed from parallel spins. With the full k-points, and relaxed only where that promised a gain, the best other state lies within 0.1 meV per Np of it. The list leaves out the state without moments, which lies at +2036.", "The electrons with a U may settle in several states, and this is the lowest that a search found in this cell."]}}